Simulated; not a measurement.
{"formula": "Cs3EuF7", "space_group": "Cm", "property": "Mössbauer parameters", "of": {"nucleus": "151Eu"}, "method": {"name": "r²SCAN", "program": "dft", "known_error": "In our tests its isomer shifts missed 26 measured ones by 1.3 mm/s on average, of a range of 14."}, "notes": ["The parameters are for atoms at rest. Velocities are for the γ ray of 21.54 keV. The coupling is eQVzz, for the ground level's tabulated quadrupole moment Q of +903 mb (Stone, IAEA, INDC(NDS)-0833, 2021).", "The isomer shift is against EuF₃, from the density at the nucleus by a straight line that is fitted to the measured shifts of 26 sites. It spreads the shifts of Eu(II) about half as widely again as they are measured. For Eu(III) it has held only in oxides and a fluoride. Beside Cl and Br, r²SCAN left that ion partly divalent, and its shift 4 mm/s too low. We haven't compared this nucleus's calculated couplings with measured ones.", "Spin–orbit coupling is left out, which can move the gradients at and beside Eu. In our tests it moved some heavy elements' by next to nothing, and Bi's in Bi₂Se₃ by over half.", "The gradients are those of the magnetic state, whose order, uneven filling of the orbitals or slight distortion can give a site a gradient or an asymmetry that the structure's symmetry forbids.", "The remaining notes are on the crystal's structure and ground state.", "r²SCAN puts Eu's filled 4f levels too high, which narrows the gap of a compound of divalent Eu or closes it, and its volume can be 5% too small. It also binds trivalent Eu too weakly, by about 0.6 eV for each Eu atom beyond its usual error, in our test against measurement.", "Beside the open 4f shell of trivalent Ce, Eu or Yb, the gap in r²SCAN usually opens at the 4f levels, and was 4 to 8 times too narrow in our tests on five oxides.", "r²SCAN can choose the wrong magnetic order, or give one to a crystal that really has none."], "caution": "The crystal's structure or ground state is in some doubt; see the notes after the results.", "structure": {"cell": {"a": 9.455, "b": 8.89, "c": 7.676, "beta": 125.14}, "sites": [["Cs", "2a", 0, 0, 0], ["Cs", "4b", 0.0059, 0.2617, 0.4939], ["Eu", "2a", 0.5439, 0, 0.0235], ["F", "2a", 0.3725, 0, 0.1318], ["F", "2a", 0.6293, 0, 0.8056], ["F", "2a", 0.8391, 0, 0.2296], ["F", "4b", 0.1323, 0.2992, 0.2266], ["F", "4b", 0.3838, 0.1729, 0.7887]], "relaxed_in": "r²SCAN", "starting_structure": "a guess, made by putting other elements into another crystal's structure, and relaxing or resizing it with learned potentials"}, "values": {"sites": {"Eu": {"isomer_shift_mm_per_s": 9.5, "quadrupole_coupling_mm_per_s": null}}}, "ground_state": {"method": "r²SCAN", "program": "dft", "energy_above_hull_meV_per_atom": 5, "magnetic_order": "ferromagnetic", "kind_of_order_is_decided_in_this_method": false}, "notes_on_the_results": {"notes": ["At Eu the calculation gives a quadrupole coupling eQVzz of −9.27 mm/s, from Vzz = −7.38 at 51° to its shortest bond (to F) and η = 0.03, with Vzz in 10²¹ V/m².", "No quadrupole coupling is given as a value, since the f shell isn't half full, and this calculation can't be relied on for which of its orbitals are filled.", "No hyperfine field is given, since in our tests at Eu and Gd its contact part was 3 to 8 times the whole measured field.", "The remaining notes are on the crystal's structure and ground state.", "Its Eu has a moment of about 6 μB, which marks it as trivalent, or nearly so. The real trivalent ion has no moment in its ground state, since its orbital moment, which is left out here, cancels its spin. r²SCAN also puts its one empty majority-spin 4f level at or just above the Fermi level, which closes any real gap or makes it far too narrow.", "The magnetic order is undecided, since the lowest states are too close to rank with confidence."]}, "run_times": {"this_property": ["r²SCAN single point with electric field gradients (11 atoms, 144 k-points, spin-polarised): 29 s on 16 vCPUs (Intel Xeon)."]}}